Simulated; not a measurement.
{"formula": "Mg2InAl", "space_group": "I4/mmm", "property": "relaxed structure and formation energy", "method": {"name": "r²SCAN", "program": "dft", "known_error": "On alloys and other crystals with few anions or none in our tests, it missed measured formation enthalpies by 0.05 eV per atom and volumes by 1.5% on average. Its competing phases and elements may have used any of our builds. Put on one zero, their energies agreed within 0.13 meV per atom in nine of ten, but about one magnetic run in fifty ended in another state."}, "notes": ["A learned potential took the relaxation's first steps, and DFT finished it. No distortion of lower symmetry was looked for, except any that an order of spins or orbitals brings, so the crystal may be unstable against one.", "The hull is built from a list of measured and predicted phases of these elements, in the same method. Most of those were relaxed by a learned potential and then loosely by DFT, which in a few left the potential's cell as it was.", "The states at the Fermi level are averaged over about 0.1 eV.", "The formation energy is relative to hcp Mg, tetragonal In and fcc Al.", "Our list of phases has no other structure of this formula, so none was compared."], "values": {"formation_energy_eV_per_atom": -0.046, "energy_above_hull_meV_per_atom": 52, "cohesive_energy_eV_per_atom": 2.4, "band_gap_eV": 0.0, "states_at_fermi_level_per_eV_per_atom": 0.36, "unenhanced_sommerfeld_coefficient_mJ_per_K2_per_mol_of_atoms": 0.85, "density_g_per_cm3": 3.82, "volume_Å3_per_atom": 20.72, "magnetic_order": "none", "dimensions_of_bonding": 3, "is_polar": false, "nearest_neighbours_Å": {"Mg–Al": 3.08, "Mg–In": 3.08}, "neighbours": {"Mg": "4 In at 3.08 Å, 4 Al at 3.08 Å and 4 Mg at 3.09 Å [cuboctahedron]", "In": "8 Mg at 3.08 Å and 4 Al at 3.09 Å [cuboctahedron]", "Al": "8 Mg at 3.08 Å and 4 In at 3.09 Å [cuboctahedron]"}, "lowest_mixture_of_other_formulas": [{"formula": "Mg2In", "space_group": "P-62m", "share_of_atoms": 0.75, "formation_energy_eV_per_atom": -0.13, "structure_is_from": "the Materials Project"}, {"formula": "Al", "share_of_atoms": 0.25}], "energy_above_that_mixture_meV_per_atom": 52}, "structure": {"cell": {"a": 4.376, "c": 8.654}, "sites": [["Mg", "4d", 0, 0.5, 0.25], ["In", "2a", 0, 0, 0], ["Al", "2b", 0, 0, 0.5]], "relaxed_in": "r²SCAN", "before_relaxation": {"source": "a calculated one from the Alexandria database", "space_group": "I4/mmm", "cell": {"a": 4.405, "c": 8.758}, "sites": [["Mg", "4d", 0, 0.5, 0.25], ["In", "2a", 0, 0, 0], ["Al", "2b", 0, 0, 0.5]]}}, "notes_on_the_results": {"notes": ["No lower state came from starting with parallel or opposed spins."]}, "run_times": {"relaxation_and_ground_state": ["The learned potential PET-MAD, first guess at the structure, which DFT may not use (4 atoms): 10 s on 4 vCPUs (AMD EPYC).", "r²SCAN single point, 9 runs: from 6 s (4 atoms, 128 k-points, spin-polarised) to 14 s (8 atoms, 216 k-points, spin-polarised, light settings) on 4 vCPUs (Intel Xeon), summing to 77 s.", "r²SCAN single point (8 atoms, 256 k-points, spin-polarised, light settings): 6 s on 16 vCPUs (Intel Xeon).", "r²SCAN relaxation, 2 runs (4 atoms, 432 k-points): 16 s (5 steps) and 16 s (4 steps) on 4 vCPUs (Intel Xeon).", "r²SCAN relaxation (4 atoms, 15×15×15 k-mesh, 5 steps): 14 s on 16 vCPUs (Intel Xeon).", "r²SCAN single point with band energies (4 atoms, 600 k-points, bands at 307 k-points): 14 s on 4 vCPUs (Intel Xeon).", "Together these used 14 vCPU-minutes."]}}